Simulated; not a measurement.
{"formula": "SrTiO3", "space_group": "Pm-3m", "property": "a dopant's or impurity's charge states, levels and formation energy", "of": {"defect": "Ce on Sr's site"}, "series": ["Guests on Sr's site in SrTiO3 (Pm-3m)", "Ce on Sr's site in different crystals"], "results": {"r²SCAN": {"method": {"name": "r²SCAN supercell at one k-point, searched from several starting structures in PBEsol, corrected for its size, and set against HSE06's band edges, with the energies of the states that are stable or nearly so from a larger supercell of 130 atoms", "program": "VASP 6.6.1 for the supercells and the alignment of the band edges, and our DFT code for the host's permittivities, gap in HSE06 and competing phases, with our own scripts for the search, the relaxations and the size correction", "known_error": "Levels of a 4f shell weren't checked against measurement. In r²SCAN, Eu's lay 1.1 and 2.9 eV nearer the valence band, in two crystals, than an empirical model of spectra puts them. Formation energies were checked only for 8 interstitial 3d metals in Si, and were 0.43 eV (16%) from measured ones on average, and mostly too low.", "formation_energies": "They are VASP's, all raised by 0.02 eV, which is our DFT code's difference from it on single points at a charge of +2, each with its own elements. That is because VASP's PAW files here are lighter."}, "values": {"host_band_gap_in_HSE06_eV": 3.33, "stable_charges": [2, 1, 0], "further_charges_may_be_stable": true, "transition_levels": [{"charges": "+2/+1", "above_valence_band_eV": 1.93, "below_conduction_band_eV": 1.4}, {"charges": "+1/0", "above_valence_band_eV": null, "below_conduction_band_eV": null}], "formation_energy_with_fermi_level_at_valence_band_top_eV": {"+2": -5.44, "+1": -3.51, "0": null}, "formation_energy_with_fermi_level_in_mid_gap_eV": -2.11, "growth_for_these_energies": {"favours_the_defect": "most", "chemical_potentials_from_elements_at_0_K_eV": {"Ce": -2.09, "Sr": -1.53}, "in_equilibrium_with": ["solid Sr₂CeTi₃O₉ (structure by analogy)"]}, "unpaired_electrons": {"+2": 0, "+1": 1}}, "bader_charges": {"method": "Bader's partition of r²SCAN's density in our DFT code, on VASP's structures and spins, in units of e. They are usually much smaller than formal charges.", "by_the_cell's_charge": {"+2": {"guest": 2.4, "atom_that_it_replaces": 1.63, "nearest_neighbours": [{"element": "O", "count": 8, "mean_charge": -1.28, "in_the_perfect_crystal": -1.32}]}, "+1": {"guest": 2.18, "atom_that_it_replaces": 1.63, "nearest_neighbours": [{"element": "O", "count": 12, "mean_charge": -1.31, "in_the_perfect_crystal": -1.32}]}}}, "second_code": {"method": "Our DFT code repeated the stable states in r²SCAN as single points on VASP's structures and spins, with its own PAW files and its own energies of the elements. It then searched each for a lower electronic state, with the spin free and the atoms held. The structures, the band edges, any change in a larger supercell and any hydrogen-like estimate are taken from the first calculation, so those aren't checked.", "levels_above_valence_band": {"(+2/+1)": {"VASP_eV": 1.93, "dft_eV": 1.95, "difference_as_percent_of_the_gap": 0.7}}, "formation_energy_from_the_elements_in_mid_gap": {"VASP_eV": -2.69, "dft_eV": -2.66, "difference_as_percent": 0.9}, "search_by_charge": {"+2": "It found no state more than 0.05 eV lower.", "+1": "It found no state more than 0.05 eV lower."}}, "g0w0": {"method": "Our DFT code ran G₀W₀ from r²SCAN, without spin–orbit coupling, on the host's own cell, with a k-mesh of 4×4×4, and on the defect's closed shells, with the supercell's 60 sites and one k-point. A closed shell's quasiparticle gives the level with the atoms held, and our own code corrects that for the cell's size, taking its charge as a point. VASP's energy of the relaxation that follows is added where an electron leaves, and subtracted where one arrives. A level that takes several electrons at once is the mean of its steps. These levels weren't converged in the cell's size or checked against measurements, and a d or f level can depend strongly on the functional from which G₀W₀ starts.", "host's_gap_eV": 3.41, "levels": {"(+2/+1)": {"r²SCAN's_level_as_percent_of_HSE06's_gap": 58, "doubt": "Our DFT code warned of this quasiparticle, or it mixes several of r²SCAN's orbitals.", "G₀W₀'s_level_above_its_valence_band_eV": 1.56, "as_percent_of_its_gap": 46, "steps": [{"from_charge": 2, "to_charge": 1, "G₀W₀'s_level_with_the_atoms_held_eV": 2.22, "r²SCAN's_relaxation_energy_eV": 0.64, "change_in_a_larger_supercell_eV": -0.02}]}}}}, "HSE06": {"method": {"name": "HSE06 supercell at one k-point, with the atoms relaxed from where r²SCAN left them after a search in PBEsol, and corrected for its size, with r²SCAN's changes of energy in a larger supercell of 130 atoms", "program": "Our DFT code, after the semilocal runs in VASP 6.6.1, with our own scripts for the search, the relaxations and the size correction", "known_error": "Levels of a 4f shell weren't checked against measurement. In r²SCAN, Eu's lay 1.1 and 2.9 eV nearer the valence band, in two crystals, than an empirical model of spectra puts them."}, "values": {"host_band_gap_eV": 3.33, "stable_charges": [2, 1, 0], "further_charges_may_be_stable": true, "transition_levels": [{"charges": "+2/+1", "above_valence_band_eV": 1.39, "below_conduction_band_eV": 1.95}, {"charges": "+1/0", "above_valence_band_eV": null, "below_conduction_band_eV": null}], "capture_of_a_carrier": {"charge_before": 2, "captures": "electron", "zero_phonon_line_eV": 1.95, "relaxation_energy_eV": 1.17, "mean_phonon_energy_meV": 59, "huang_rhys_factor": 19.9, "classical_barrier_to_nonradiative_capture_eV": 0.13, "emission_peak_if_radiative_eV": 0.77, "emission_width_at_300_K_eV": 0.69}}}, "DD-RSH-CAM": {"method": {"name": "DD-RSH-CAM supercell at one k-point, with the atoms relaxed from where r²SCAN left them after a search in PBEsol, and corrected for its size, with r²SCAN's changes of energy in a larger supercell of 130 atoms", "program": "Our DFT code, after the semilocal runs in VASP 6.6.1, with our own scripts for the search, the relaxations and the size correction", "known_error": "Levels of a 4f shell weren't checked against measurement. In r²SCAN, Eu's lay 1.1 and 2.9 eV nearer the valence band, in two crystals, than an empirical model of spectra puts them."}, "values": {"host_band_gap_eV": 4.27, "stable_charges": [2, 1, 0], "further_charges_may_be_stable": true, "transition_levels": [{"charges": "+2/+1", "above_valence_band_eV": 1.84, "below_conduction_band_eV": 2.42}, {"charges": "+1/0", "above_valence_band_eV": null, "below_conduction_band_eV": null}], "capture_of_a_carrier": {"charge_before": 2, "captures": "electron", "zero_phonon_line_eV": 2.42, "relaxation_energy_eV": 1.36, "mean_phonon_energy_meV": 61, "huang_rhys_factor": 22.4, "classical_barrier_to_nonradiative_capture_eV": 0.21, "emission_peak_if_radiative_eV": 1.07, "emission_width_at_300_K_eV": 0.74}}}}, "formation_energy_from_the_elements_in_mid_gap": {"about": "The guest comes from its element at 0 K, and any atom that it replaces returns to its own, so no compound limits their chemical potentials. The Fermi level is in the middle of HSE06's gap, and each method has its own lowest charge there. The elements have r²SCAN's structures and magnetic orders in each method, but for weak moments and moves worth under 0.05 eV, and any change that r²SCAN found in a larger supercell is added in each. Unless it's noted otherwise, the r²SCAN and rev-vdW-DF2 values are VASP's, shifted by our DFT code's difference from it on single points in r²SCAN. The HSE06 value comes from the same code and supercells as its levels, with no dispersion forces. The rev-vdW-DF2 value comes from single points in VASP on r²SCAN's structures and spins, at each charge within 0.5 eV of the lowest in r²SCAN. HSE06's and rev-vdW-DF2's formation energies haven't been checked against measurements.", "r²SCAN": {"program": "VASP, shifted towards our DFT code", "charge": 2, "energy_eV": -2.66}, "HSE06": {"no_value": "It isn't settled in this method."}, "rev-vdW-DF2": {"program": "VASP, shifted towards our DFT code", "charge": 2, "energy_eV": -2.37}, "agreement": {"on_the_sign": "they agree", "spread_eV": 0.29, "spread_as_percent_of_the_mean_size": 12}}, "explaining_quantities": {"about": "These are for the first supercell, and the charges that came out stable, except those whose energy is only an estimate. Each functional relaxes from the last one's structure, and stops once it's predicted to gain under 8 meV more (16 in r²SCAN, after its first step), so distances may be a few hundredths of an Å off its own minimum, or still the last one's. One k-point can split bonds that should be equal, by as much as 6% for a soft centre in a narrow gap, and so a splitting of that size doesn't show a real distortion. A guest's move off its site may be false too. Orbitals are Kohn–Sham ones at the supercell's one k-point, which misses the band edges, and count from that functional's own valence-band top with no correction for the cell's charge, so they aren't transition levels. The nearest atoms needn't all be bonded.", "host_band_edges_on_r²SCAN's_structure_with_the_mean_potentials_aligned": {"r²SCAN": {"valence_band_top_eV": 0.0, "conduction_band_bottom_eV": 2.24}, "HSE06": {"valence_band_top_eV": -0.7, "conduction_band_bottom_eV": 2.63}}, "r²SCAN": {"moments_and_shares": "within VASP's atomic spheres", "nearest_atoms_of_the_replaced_atom_Å": {"O": [2.76, 2.76, 2.76, 2.76, 2.76, 2.76, 2.76, 2.76, 2.76, 2.76, 2.76, 2.76]}, "by_charge": {"+2": {"nearest_atoms_Å": {"O": [2.38, 2.42, 2.42, 2.47, 2.48, 2.68, 2.7, 2.81, 2.93, 2.96, 2.99, 2.99]}, "guest_off_its_site_Å": 0.17, "largest_move_of_a_host_atom_Å": 0.38, "the_cell's_moment_μB": 0, "highest_filled_orbital": {"eV": -0.36, "percent_on_the_guest": 1}, "lowest_empty_orbital": {"eV": 1.02, "percent_on_the_guest": 97}}, "+1": {"nearest_atoms_Å": {"O": [2.52, 2.54, 2.56, 2.59, 2.65, 2.66, 2.78, 2.79, 2.83, 2.89, 2.91, 2.91]}, "guest_off_its_site_Å": 0.02, "largest_move_of_a_host_atom_Å": 0.26, "the_cell's_moment_μB": 1, "moment_on_the_guest_μB": 0.92, "highest_filled_orbital": {"eV": 1.95, "percent_on_the_guest": 94}, "lowest_empty_orbital": {"eV": 2.62, "percent_on_the_guest": 1}}}}, "HSE06": {"moments_and_shares": "Hirshfeld's and Voronoi's, in our DFT code", "nearest_atoms_of_the_replaced_atom_Å": {"O": [2.76, 2.76, 2.76, 2.76, 2.76, 2.76, 2.76, 2.76, 2.76, 2.76, 2.76, 2.76]}, "by_charge": {"+2": {"nearest_atoms_Å": {"O": [2.26, 2.28, 2.35, 2.43, 2.51, 2.54, 2.77, 2.83, 2.94, 3.06, 3.15, 3.15]}, "guest_off_its_site_Å": 0.3, "largest_move_of_a_host_atom_Å": 0.39, "the_cell's_moment_μB": 0, "highest_filled_orbital": {"eV": -0.41, "percent_on_the_guest": 0}, "lowest_empty_orbital": {"eV": 2.56, "percent_on_the_guest": 95}}, "+1": {"nearest_atoms_Å": {"O": [2.57, 2.59, 2.59, 2.62, 2.65, 2.68, 2.75, 2.78, 2.8, 2.84, 2.85, 2.85]}, "guest_off_its_site_Å": 0.01, "largest_move_of_a_host_atom_Å": 0.2, "the_cell's_moment_μB": 1, "moment_on_the_guest_μB": 0.98, "highest_filled_orbital": {"eV": 1.01, "percent_on_the_guest": 95}, "lowest_empty_orbital": {"eV": 3.81, "percent_on_the_guest": 0}}}}, "DD-RSH-CAM": {"moments_and_shares": "Hirshfeld's and Voronoi's, in our DFT code", "nearest_atoms_of_the_replaced_atom_Å": {"O": [2.76, 2.76, 2.76, 2.76, 2.76, 2.76, 2.76, 2.76, 2.76, 2.76, 2.76, 2.76]}, "by_charge": {"+2": {"nearest_atoms_Å": {"O": [2.26, 2.26, 2.34, 2.46, 2.47, 2.54, 2.75, 2.89, 2.9, 3.06, 3.14, 3.16]}, "guest_off_its_site_Å": 0.33, "largest_move_of_a_host_atom_Å": 0.36, "the_cell's_moment_μB": 0, "highest_filled_orbital": {"eV": -0.36, "percent_on_the_guest": 0}, "lowest_empty_orbital": {"eV": 4.43, "percent_on_the_guest": 85}}, "+1": {"nearest_atoms_Å": {"O": [2.59, 2.62, 2.62, 2.64, 2.64, 2.71, 2.72, 2.78, 2.79, 2.79, 2.79, 2.8]}, "guest_off_its_site_Å": 0.03, "largest_move_of_a_host_atom_Å": 0.17, "the_cell's_moment_μB": 1, "moment_on_the_guest_μB": 0.99, "highest_filled_orbital": {"eV": -0.08, "percent_on_the_guest": 88}, "lowest_empty_orbital": {"eV": 4.76, "percent_on_the_guest": 0}}}}}, "structure": {"host": {"relaxed_in": "r²SCAN", "relaxed_by": "our DFT code", "cell": {"a": 3.907}, "sites": [["Sr", "1a", 0, 0, 0], ["Ti", "1b", 0.5, 0.5, 0.5], ["O", "3c", 0, 0.5, 0.5]], "starting_structure": "a measured one from the Crystallography Open Database"}, "defect_in_r²SCAN": {"supercell_vectors_Å": [[3.907, 7.813, 3.907], [3.907, 3.907, -7.813], [-3.907, 7.813, -3.907]], "the_16_nearest_atoms_from_the_guest_by_charge_Å": {"+2": [["O", -1.87, 0.06, -1.47], ["O", 1.8, -1.6, 0.19], ["O", 0.05, 1.82, -1.59], ["O", -1.66, 0.06, 1.83], ["O", 0.05, -1.72, -1.78], ["O", 2.0, 1.76, 0.19], ["O", -1.76, -2.04, 0.18], ["O", 2.06, 0.06, -1.9], ["O", 0.07, 2.1, 2.04], ["O", -1.97, 2.2, 0.19], ["O", 1.91, 0.06, 2.3], ["O", 0.07, -1.99, 2.23], ["Ti", -1.93, -1.95, -1.83], ["Ti", 2.03, -1.92, -1.83], ["Ti", -1.95, 2.03, -1.81], ["Ti", 2.03, 2.02, -1.81]], "+1": [["O", -1.78, 0.01, 1.78], ["O", 1.85, -1.73, 0.05], ["O", 0.02, 1.83, -1.79], ["O", -1.97, 0.01, -1.69], ["O", 0.01, -1.81, -1.94], ["O", 1.99, 1.76, 0.05], ["O", -1.84, -2.09, 0.05], ["O", 0.02, 2.04, 1.91], ["O", 1.86, 0.01, 2.14], ["O", 0.02, -2.03, 2.06], ["O", 2.06, 0.01, -2.05], ["O", -1.99, 2.12, 0.05], ["Ti", -1.96, -1.96, -1.94], ["Ti", 1.96, 1.95, -1.94], ["Ti", 1.96, -1.96, -1.94], ["Ti", -1.97, 1.96, -1.94]]}}}, "notes": {"on all the methods": ["The perfect crystal gains by a distortion that a defect or a carrier set off in another calculation, so it is probably unstable at 0 K. These numbers count from the undistorted form, and a state whose cell has taken up that distortion comes out too low.", "Charges from +2 to 0 were calculated, in a supercell of 60 atoms whose images lie 9.6 Å apart. There, at one mean-value k-point, away from Γ, VASP relaxed 36 defect structures with PBEsol, and then, with r²SCAN, the best at each charge that the defect held. A relaxation stops, often at its first step in the second functional, once it is predicted to gain under 4 meV more in the first or 8 meV in the second (16 after its first step), and that gain is counted. One that runs out of steps may have up to 50 meV left. The size correction (after Kumagai and Oba) uses a static permittivity taken as over 200. In our DFT code's perturbation theory with r²SCAN a polar vibration is imaginary, at 91i cm⁻¹, so the crystal has no static permittivity of its own, and that vibration is taken as real and very soft. Of the structures in PBEsol, 20 began from random distortions, at charges of +2, +1 and 0, and twelve of these came to no usable end. Where PBEsol left other forms near the best there, the lowest few were relaxed in r²SCAN too. Last, two in PBEsol began from the best structure of a nearby charge. That stage found no clearly lower state that is counted. Since the first supercell's size can decide between close structures, one more of them, at a charge of +1, was relaxed in r²SCAN in a larger one too. No clearly lower state came of that.", "Only the nearest neighbours are listed, so longer bonds may be left out.", "Every value leaves out spin–orbit coupling, which in r²SCAN narrows the host's gap by 0.02 eV (1%).", "The host was relaxed with its symmetry kept. On a coarser k-mesh that both codes took, VASP's gap with the supercell's PAW files differs from our DFT code's in HSE06 by −0.077 eV (−2.3%), and in DD-RSH-CAM by −0.089 eV (−2.1%). The conduction-band bottom is set by our DFT code's gap, so depths below it from VASP's cells would change by as much against VASP's own.", "DD-RSH-CAM's share of exact exchange comes from the electronic permittivity in r²SCAN, and wasn't made self-consistent. Fitted to the screening in the random-phase approximation on r²SCAN's bands, its inverse range is 1.43 Å⁻¹.", "The search can still miss a lower structure. In 91 settled defects of a random sample, twelve further random starting structures at each charge that they held lowered the least energy at some Fermi level by over 0.1 eV in 11, in r²SCAN's first supercell. The median of those falls was 0.4 eV (17% of the gap), and the largest 1.9 eV. Counting unstable charges too, 27 of 424 states fell by over 0.1 eV. This record's values include no such further random structures.", "To scale any error here, 0.1 eV is 3% of this crystal's gap in HSE06. The tests and other runs of ours that the methods' notes cite mostly used earlier builds of the programs."], "on r²SCAN": ["Its formation energy is below zero at every Fermi level, so either the crystal takes up this defect in bulk, or a competing phase that would limit it isn't listed.", "Aligned by the mean electrostatic potential, HSE06's valence-band top lies 0.70 eV below r²SCAN's, and its conduction-band bottom 0.39 eV above r²SCAN's, whose gap is 2.24 eV with the supercell's settings. Unless it is said below, a deep level stays put while those edges move, so its depth changes by that edge's shift.", "With r²SCAN, VASP also relaxed the states that are stable or nearly so in a larger supercell, of 130 atoms whose images lie 12.4 Å apart, and corrected them likewise. That changed their energies by −0.04 eV at +2 and −0.06 eV at +1. The results include those changes, while the structures and the relaxation that follows a capture are the first cell's. Any other charge takes the change of the nearest one that was repeated. Counting from the valence-band top, the first cell alone gave (+2/+1) at 1.95 eV; (+1/0) not settled.", "The level (+1/0) isn't given: a further electron may well be held like the one before it, but this method can't show how deeply. It isn't known whether the defect can turn negative.", "At a charge of +2, it has 9 O at 2.38 to 2.93 Å, where Sr had 12 O at 2.76 Å (of which 3 O are now 2.96 to 2.99 Å away). At a charge of +1, with one unpaired electron and 94% of the atoms' spin on one Ce, it has 12 O at 2.52 to 2.91 Å, where Sr had 12 O at 2.76 Å.", "Of that relaxation, 0.42 eV is the correction for the cell's size, mostly for the ions' polarisation beyond it. The motion and its forces are only those within the cell. By the forces that set off that motion, the phonons' mean energy is 60 meV, and so the Huang–Rhys factor is 13. That makes the band 0.50 eV wide at half its height in the cold, and 0.56 eV at 300 K. The two states' parabolas cross 0.45 eV up, which is the classical barrier to capture without light. Any error in HSE06's gap passes into these energies. Stiff modes rule the phonons' mean energy, so the Huang–Rhys factor is a lower bound. This isn't the light of a transition within Ce's own d or f shells, which wasn't calculated. The hole is taken from its band's edge, though by this method it first traps itself in this crystal, by perhaps 0.15 eV, which would lower the zero-phonon line by as much. In our tests of an earlier version of this method in GaN, emission peaks were 0.15 to 0.9 eV too low, or 4 to 26% of its gap.", "Where Ce has a partly filled d or f shell, its levels are less sure, since r²SCAN misplaces such a shell. Spin–orbit coupling is left out, though it is strong in the f shell of Ce.", "These further numbers aren't settled. By r²SCAN's own states, at +2, +1 and 0, (+1/0) lies 0.48 eV inside the conduction band. A carrier in a wide orbital is counted from its band edge there, and moves with it from r²SCAN to HSE06. The energy of so spread an electron depends on the cell. At its one k-point, the perfect crystal's lowest empty level lies 0.39 eV above the conduction-band bottom.", "These numbers aren't settled, and are only for information. With the Fermi level at the valence-band top, the formation energy came out at −0.18 eV or less at a charge of 0. A bound isn't a run's energy, but that of the next charge with a weakly bound carrier added.", "O₂ is taken as no richer than at 1000 K and 1 bar, and all else is at 0 K.", "In such a compound of Ti, HSE06's gap may be too wide as well as too narrow, and the levels' depths err with it. The edges' error also passes into the formation energies of charged states, and of those with a shallow or localised carrier.", "The chemical potentials rest on energies at 0 K in r²SCAN, by our DFT code, of the elements, the host and any competing phases, each relaxed within its symmetry and searched for lower magnetic states in small cells. Those phases were picked from lists of known and predicted crystals by earlier calculations and learned potentials' estimates, so one may have been missed. Unmeasured cells that seem to be only the host with a little of the guest weren't counted.", "The formation energy depends only on the difference between the two chemical potentials, and other pairs may give the same.", "The potentials depend on a compound of which our lists have no measured structure. If it isn't really so stable, the defect would usually cost less."], "on HSE06": ["Our DFT code then relaxed the perfect cell and three of the defect's structures in HSE06, on the same lattice. The perfect cell's atoms hardly moved. The valence-band top is the perfect cell's highest level, moved by HSE06's step from its k-point to the true top, and the gap of 3.3 eV is HSE06's by our DFT code.", "At each structure's end our DFT code searched for a lower electronic state, with the net spin free. The atoms were held in that search, so it can miss a state that is lower only once they have moved. For the states that count it found none more than 0.03 eV lower.", "With r²SCAN, VASP also relaxed the states that are stable or nearly so in a larger supercell, of 130 atoms whose images lie 12.4 Å apart, and corrected them likewise. That changed their energies by −0.04 eV at +2 and −0.06 eV at +1. HSE06 wasn't run in that cell, and its energies at those charges are given the same changes. Any other charge takes the change of the nearest one that was repeated.", "As the Fermi level rises through the gap, the defect's charge goes from +2 to +1, then 0. (+2/+1) lies 1.39 eV above the valence-band top and 1.95 eV below the conduction-band bottom. (+1/0) isn't settled: at a charge of 0, a further electron may well be held like the one before it, but this method can't show by how much. It isn't known whether the defect can turn negative.", "At a charge of +2, it has 9 O at 2.26 to 2.94 Å, where Sr had 12 O at 2.76 Å (of which 3 O are now 3.06 to 3.15 Å away), and lies 0.3 Å off the site. At a charge of +1, with one unpaired electron and 99% of the atoms' spin on one Ce, it has 12 O at 2.57 to 2.85 Å, where Sr had 12 O at 2.76 Å.", "In HSE06 some of the charge is in a band at a charge of 0, so that state is left out.", "The defect's own relaxation in HSE06 gained 0.15 eV at +2 and 0.06 eV at +1.", "At a charge of +2 the defect can capture an electron from the conduction-band bottom, which frees 1.95 eV. Of that relaxation, 0.41 eV is the correction for the cell's size, mostly for the ions' polarisation beyond it. The motion and its forces are only those within the cell. By the forces that set off that motion, the phonons' mean energy is 59 meV, and so the Huang–Rhys factor is 20. That makes the band 0.62 eV wide at half its height in the cold, and 0.69 eV at 300 K. The two states' parabolas cross 0.13 eV up, which is the classical barrier to capture without light. Any error in HSE06's gap passes into these energies. Stiff modes rule the phonons' mean energy, so the Huang–Rhys factor is a lower bound. This isn't the light of a transition within Ce's own d or f shells, which wasn't calculated. This hybrid's light, as it's calculated here, wasn't checked against measurement.", "Where Ce has a partly filled d or f shell, its levels are less sure, since its starting structures and spins come from semilocal functionals, and a hybrid too can misplace such a shell. Spin–orbit coupling is left out, though it is strong in the f shell of Ce.", "These further numbers aren't settled. A state at a charge of 0 isn't counted, since some of the charge is in a band. If it is counted, then by HSE06's own states, at +2, +1 and 0, (+1/0) lies 0.31 eV inside the conduction band. The energy of so spread an electron depends on the cell. At its one k-point, the perfect crystal's lowest empty level lies 0.43 eV above the conduction-band bottom, and the electron gains up to 0.18 eV by exchange with itself.", "In such a compound of Ti, HSE06's gap may be too wide as well as too narrow, and the levels' depths err with it."], "on DD-RSH-CAM": ["Our DFT code then relaxed the perfect cell and three of the defect's structures in DD-RSH-CAM, on the same lattice. The perfect cell's atoms hardly moved. The valence-band top is the perfect cell's highest level, moved by DD-RSH-CAM's step from its k-point to the true top, and the gap of 4.3 eV is DD-RSH-CAM's by our DFT code. DD-RSH-CAM's share of exact exchange falls from 100% at short range to 18% at long range, which is the inverse of the crystal's electronic permittivity, and is half way between at 0.3 Å. Where a band edge is made of d levels whose shell isn't full, DD-RSH-CAM's gap can be far too wide: by 1 to 3 eV in the monoxides from MnO to NiO (Liu et al., 2020, J. Phys.: Condens. Matter 32, 015502). In our tests it is 0.7 eV too wide in TiO₂, whose shell is empty, and in LiCoO₂, whose cobalt has no moment, it is 6.5 eV where HSE06 gives 4.2.", "At each structure's end our DFT code searched for a lower electronic state, with the net spin free. The atoms were held in that search, so it can miss a state that is lower only once they have moved. For the states that count it found none more than 0.03 eV lower.", "With r²SCAN, VASP also relaxed the states that are stable or nearly so in a larger supercell, of 130 atoms whose images lie 12.4 Å apart, and corrected them likewise. That changed their energies by −0.04 eV at +2 and −0.06 eV at +1. DD-RSH-CAM wasn't run in that cell, and its energies at those charges are given the same changes. Any other charge takes the change of the nearest one that was repeated.", "As the Fermi level rises through the gap, the defect's charge goes from +2 to +1, then 0. (+2/+1) lies 1.84 eV above the valence-band top and 2.42 eV below the conduction-band bottom. (+1/0) isn't settled: at a charge of 0, a further electron may well be held like the one before it, but this method can't show by how much. It isn't known whether the defect can turn negative.", "That puts (+2/+1) 1.40 eV below HSE06's conduction-band bottom.", "At a charge of +2, it has 9 O at 2.26 to 2.90 Å, where Sr had 12 O at 2.76 Å (of which 3 O are now 3.06 to 3.16 Å away), and lies 0.3 Å off the site. At a charge of +1, with one unpaired electron and 99% of the atoms' spin on one Ce, it has 12 O at 2.59 to 2.80 Å, where Sr had 12 O at 2.76 Å.", "In DD-RSH-CAM some of the charge is in a band at a charge of 0, so that state is left out.", "The defect's own relaxation in DD-RSH-CAM gained 0.21 eV at +2 and 0.11 eV at +1.", "At a charge of +2 the defect can capture an electron from the conduction-band bottom, which frees 2.42 eV. The atoms then move, by 4.4 amu^½ Å in mass-weighted distance, and give 1.36 eV to phonons, so the emission peaks at 1.07 eV. Of that relaxation, 0.43 eV is the correction for the cell's size, mostly for the ions' polarisation beyond it. The motion and its forces are only those within the cell. By the forces that set off that motion, the phonons' mean energy is 61 meV, and so the Huang–Rhys factor is 22. That makes the band 0.68 eV wide at half its height in the cold, and 0.74 eV at 300 K. The two states' parabolas cross 0.21 eV up, which is the classical barrier to capture without light. Any error in DD-RSH-CAM's gap passes into these energies. Stiff modes rule the phonons' mean energy, so the Huang–Rhys factor is a lower bound. This isn't the light of a transition within Ce's own d or f shells, which wasn't calculated. This hybrid's light, as it's calculated here, wasn't checked against measurement.", "Where Ce has a partly filled d or f shell, its levels are less sure, since its starting structures and spins come from semilocal functionals, and a hybrid too can misplace such a shell. Spin–orbit coupling is left out, though it is strong in the f shell of Ce.", "These further numbers aren't settled. A state at a charge of 0 isn't counted, since some of the charge is in a band. If it is counted, then by DD-RSH-CAM's own states, at +2, +1 and 0, (+1/0) lies 0.04 eV inside the conduction band. The energy of so spread an electron depends on the cell. At its one k-point, the perfect crystal's lowest empty level lies 0.44 eV above the conduction-band bottom, and the electron gains up to 0.36 eV by exchange with itself."]}, "run_times": ["HSE06 single point, with a search for lower states, in our DFT code, 2 runs (60 atoms): 207 to 991 s each on 8 vCPUs (AMD EPYC).", "HSE06 relaxation, with a search for lower states, in our DFT code, 4 runs (60 atoms): 83 to 2,794 s each on 8 vCPUs (AMD EPYC, Intel Xeon).", "HSE06 band edges of the host in our DFT code (5 atoms): 6 s on 16 vCPUs (AMD EPYC).", "DD-RSH-CAM single point, with a search for lower states, in our DFT code, 2 runs (60 atoms): 386 to 1,051 s each on 8 vCPUs (AMD EPYC).", "DD-RSH-CAM relaxation, with a search for lower states, in our DFT code, 5 runs (60 atoms): 120 to 13,140 s each on 8 vCPUs (AMD EPYC, Intel Xeon).", "DD-RSH-CAM band edges of the host in our DFT code (5 atoms): 7 s on 16 vCPUs (AMD EPYC).", "HSE06 single point of a reference in our DFT code, 2 runs (1 atoms): 17 to 25 s each on 8 vCPUs (AMD EPYC).", "r²SCAN single point, with a search for lower states, in our DFT code, 3 runs (60 atoms): 43 to 181 s each on 8 vCPUs (AMD EPYC).", "r²SCAN single point of a reference in our DFT code, 2 runs (1 atoms): 3 s each on 8 vCPUs (AMD EPYC).", "G₀W₀ of the host in our DFT code (5 atoms): 16 s on 16 vCPUs (Intel Xeon).", "G₀W₀ of a doped supercell in our DFT code (60 atoms): 38 s on 16 vCPUs (AMD EPYC)."]}